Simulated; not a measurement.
{"formula": "Y2Cr2Ge2C", "space_group": "C2/m", "property": "plasma frequency and Fermi velocity", "method": {"name": "r²SCAN", "program": "The DFT code and BoltzTraP2 26.3.1", "known_error": "In our tests on 28 metals, its plasma frequencies missed the measured ones by 13% in the median and were mostly too high, most of all in the magnets Fe and FeSn, at 1.7 and 2.6 times the measured."}, "notes": ["BoltzTraP2 interpolated the bands from 263 irreducible k-points. The sums over the Fermi surface are at 300 K, without spin–orbit coupling. The plasma frequency is Drude's, unscreened. All electrons are taken to have one mean free path λ, which isn't calculated. Correlations that make electrons heavier are left out.", "These are the figures of the magnetic order that is given, and can change much with that order.", "The remaining notes are on the crystal's structure and ground state.", "r²SCAN can give a metal moments that are too large, or that the real one lacks, and can choose the wrong order."], "structure": {"cell": {"a": 10.798, "b": 3.941, "c": 7.026, "beta": 125.62}, "sites": [["Y", "4i", 0.4347, 0, 0.7101], ["Cr", "4i", 0.2009, 0, 0.0771], ["Ge", "4i", 0.1446, 0, 0.6732], ["C", "2a", 0, 0, 0]], "relaxed_in": "r²SCAN", "starting_structure": "a calculated one from the Alexandria database"}, "values": {"plasma_frequency_eV": 1.75, "rms_fermi_velocity_1e5_m_per_s": 2.61, "resistivity_times_mean_free_path_1e-16_ohm_m2": 44.4, "lowest_plasma_frequency_eV": 1.3, "highest_plasma_frequency_eV": 2.02, "resistivity_times_mean_free_path_along_best_axis_1e-16_ohm_m2": 33.8, "resistivity_times_mean_free_path_along_worst_axis_1e-16_ohm_m2": 79.4}, "ground_state": {"method": "r²SCAN", "program": "dft", "energy_above_hull_meV_per_atom": 0, "magnetic_order": "antiferromagnetic"}, "notes_on_the_results": {"notes": ["The plasma frequency is 2.02 eV along b, 1.86 along [10−1] and 1.30 at 21° from the normal to the ab plane, with a root mean square of 1.75. On their own k-mesh, these sums have 0.30 states per eV and atom at the Fermi level.", "The resistivity times λ is 33.8 × 10⁻¹⁶ Ω m² along b, 39.4 at 15° from a and 79.4 at 15° from the normal to the ab plane, with a harmonic mean of 44.4."]}, "run_times": {"this_property": ["r²SCAN single point with band energies, 3 runs (14 atoms, 400 k-points, spin-polarised): from 29 s (bands at 111 k-points) to 59 s (bands at 320 k-points) on 16 vCPUs (AMD EPYC), summing to 2.3 min.", "BoltzTraP2, band interpolation and Boltzmann transport, 2 runs (14 atoms): 3 s (10 bands, 111 irreducible k-points) and 3 s (12 bands, 263 irreducible k-points) on 4 vCPUs (AMD EPYC).", "Together these used 37 vCPU-minutes."]}}